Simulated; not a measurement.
{"material": "amorphous SiO₂/largely crystalline HfO₂ with an oxide layer of 75% P and 25% Ga", "family": "dipole layers between amorphous silica and largely crystalline hafnia", "design": {"dopant": "P", "codopant": "Ga", "share": 25}, "added_cations_1e14_per_cm2": {"Ga": 1.81, "P": 5.44}, "method": "Learned potentials made this structure. NEP89 quenched the two films, and PET-MAD relaxed them, and then, with every mass set to 25 u, melted the middle of the stack at 5000 K, held it at 3200 K for 4.5 ps, cooled it to 1400 K in 9 ps and then to 100 K, and relaxed it. r²SCAN at 500 eV (PAW, Γ point, dipole correction) then relaxed it for up to 12 steps, towards 0.12 eV/Å. Atoms tagged 0 stayed where the potentials put them, and those tagged 2 moved as one body. The undoped stacks' and crystalline oxides' values were calculated beforehand in the DFT code, with the same PAW files. A threshold shift is the vacuum step of a blank, which is the same stack with a layer of HfO₂, less this stack's. In trials with P alone, no chain of bonds joined the silica to the hafnia in 3 of 16 cells. The shift of such a cell is that of two separate faces with the oxide between them, and not of a bonded gate stack.", "check_against_measurements": "This method missed its check: for six elements, differences between mean shifts were 0.32 V off, where 0.25 was allowed and predicting no change gives 0.44. That supports a large change's direction, and not its size. The other quantities are unchecked. No measured shift was compared for Ga. No measured shift was compared for P.", "limits": "There is no silicon channel, gate metal or fixed charge, and the layer was put at the interface by hand. The potentials have no explicit long-range electrostatics. PET-MAD's energies favour large dipoles more than r²SCAN's do, so it probably exaggerates differences between layers. The slab's free faces can set its gap. The melt's height is fixed by an assumed volume for each oxide, which the added thickness mostly repeats.", "note": "This is one small glass. Its step scatters from glass to glass by 0.6 to 1.2 V, depending on the layer, so only the mean of many is a prediction. A state's shares are as the DFT code divides it among the atoms, and another division would give other shares.", "zero_of_the_shifts": "The blank only adds HfO₂ to HfO₂, which should shift nothing, yet its vacuum step lies 0.26 ± 0.05 V from that of the stack with no layer, for an unknown cause. So the zero of these shifts is unsure by about that much, and those from the blank were mostly more negative than the measured ones.", "threshold_shift_of_all_cells_V": {"mean": -0.287, "standard_error": 0.1, "cells": 124, "mean_from_the_stack_with_no_layer": -0.021}, "r2SCAN": {"vacuum_step_hafnia_less_silica_eV": -0.901, "slab_gap_eV": 4.422, "highest_filled_state_shares": {"Si": 0.0, "O": 0.95, "Hf": 0.05, "P": 0.0, "Ga": 0.0}, "lowest_empty_state_shares": {"Si": 0.0, "O": 0.42, "Hf": 0.55, "P": 0.01, "Ga": 0.02}, "threshold_shift_V": -0.491, "largest_force_left_eV_per_angstrom": 0.102, "dopants": {"Ga": {"effective_coordination_number": 3.3, "oxygen_bond_angstrom": 1.807, "share_of_its_oxygens_on_Si": 0.33, "share_of_its_oxygens_on_Hf": 0.33}, "P": {"effective_coordination_number": 3.95, "oxygen_bond_angstrom": 1.537, "share_of_its_oxygens_on_Si": 0.13, "share_of_its_oxygens_on_Hf": 0.74}}, "Si_O_Si_bridges": 45, "oxygens_on_one_Si": 6, "O_O_bonds": 0}, "structure_from_the_learned_potentials": {"cell_angstrom": [10.5, 10.5, 30.0], "elements": "Si O O O O O O O O O Si Si O Si O O O O O Si O O Si Si Si O O Si O O O O O Si Si Si Si O O O Si O Si O O Si O Si O O O O O O O Si Si O O Si O Si Si O O Si O O O O O Si Hf Hf O Hf Hf O O O Hf O Hf O O O O O O O O O O O Hf Hf O O O O O O O O O O O Hf O O O Hf O Hf Hf O Hf O O Hf O Hf Hf O O Hf O O Hf O O Hf Hf O Hf O O O Hf O Hf O O Hf O P P O Ga P O O P O O O O O O O O O P P O O O O Ga O", "tags": "01001000000011111010000110011010001111010101011010101011001001100001111011121212221222222221112211222112122112121211121212221112211121211112122111111111111111111111111111", "positions_angstrom": [[1.001, 0.464, 6.291], [0.818, 9.238, 9.889], [0.733, 9.462, 5.665], [10.414, 1.648, 5.95], [3.787, 10.173, 12.536], [9.079, 9.995, 8.628], [3.467, 5.588, 7.504], [7.79, 6.24, 5.303], [2.524, 7.428, 5.678], [0.857, 7.606, 7.616], [3.625, 1.691, 6.755], [9.263, 5.832, 5.886], [8.382, 1.314, 12.346], [4.056, 9.045, 11.402], [4.027, 1.457, 14.32], [7.305, 3.824, 12.189], [1.019, 7.004, 15.789], [1.061, 4.887, 7.853], [5.812, 1.569, 12.317], [0.24, 6.236, 8.246], [2.949, 3.075, 7.242], [9.174, 3.035, 7.983], [0.988, 7.881, 6.014], [8.117, 5.008, 11.386], [3.819, 3.252, 10.716], [4.939, 6.402, 5.355], [7.831, 2.153, 5.925], [9.961, 1.208, 12.004], [7.478, 6.486, 11.681], [4.55, 7.909, 7.435], [4.826, 2.197, 9.888], [6.599, 3.22, 7.983], [0.977, 0.293, 7.897], [2.572, 4.368, 8.116], [7.194, 2.252, 11.747], [0.042, 10.446, 9.186], [0.253, 4.179, 12.832], [7.456, 8.908, 10.468], [10.41, 6.859, 5.293], [5.327, 8.164, 11.937], [3.802, 6.824, 6.47], [7.619, 2.295, 10.162], [9.294, 2.764, 6.359], [8.042, 4.782, 9.763], [5.089, 1.95, 6.087], [6.546, 7.635, 10.996], [2.755, 3.872, 9.639], [7.906, 3.385, 8.96], [3.253, 2.18, 11.851], [3.947, 0.714, 7.988], [1.725, 0.759, 15.235], [9.305, 6.053, 7.51], [10.333, 1.019, 10.42], [6.349, 5.993, 7.465], [0.169, 2.528, 12.608], [4.246, 1.226, 12.715], [7.565, 9.588, 8.959], [6.233, 4.165, 5.528], [0.608, 6.584, 9.824], [6.339, 5.727, 5.858], [6.504, 0.295, 8.733], [4.976, 0.701, 9.216], [1.198, 7.884, 10.619], [2.498, 0.951, 5.843], [7.126, 8.416, 7.94], [6.422, 2.822, 6.396], [9.533, 4.225, 5.634], [9.678, 4.875, 11.784], [5.734, 7.047, 9.726], [4.376, 4.522, 11.517], [4.491, 9.933, 10.116], [5.906, 7.376, 8.17], [8.05, 6.208, 18.323], [8.803, 3.252, 20.477], [7.192, 7.161, 19.987], [8.818, 7.028, 24.278], [5.422, 8.285, 20.47], [1.814, 8.283, 22.694], [3.625, 9.2, 21.021], [1.818, 0.308, 22.888], [3.567, 9.695, 23.177], [5.317, 8.283, 22.696], [0.781, 6.622, 18.066], [0.07, 5.879, 24.701], [3.567, 3.072, 24.649], [8.817, 5.556, 22.892], [0.067, 8.318, 24.65], [5.316, 3.032, 22.692], [7.063, 3.071, 24.648], [7.067, 8.321, 24.653], [3.568, 0.632, 24.702], [7.624, 0.197, 17.111], [9.674, 7.153, 19.267], [0.031, 9.308, 21.061], [3.568, 4.444, 23.177], [0.067, 9.693, 23.18], [9.628, 5.922, 17.023], [7.041, 4.277, 21.123], [0.068, 3.07, 24.646], [7.066, 0.631, 24.707], [1.818, 3.033, 22.692], [7.032, 9.55, 21.038], [10.48, 4.345, 21.074], [3.568, 5.881, 24.704], [2.959, 6.903, 14.101], [8.816, 8.283, 22.696], [5.319, 0.307, 22.888], [4.206, 3.084, 17.471], [3.711, 4.265, 21.064], [5.316, 5.558, 22.889], [8.609, 9.761, 18.999], [7.067, 9.694, 23.182], [0.912, 1.641, 17.64], [1.819, 7.028, 24.276], [5.478, 3.184, 20.598], [6.109, 6.213, 17.492], [1.616, 10.215, 17.154], [8.816, 0.307, 22.893], [1.353, 4.841, 18.473], [5.318, 1.778, 24.276], [1.674, 6.714, 20.167], [8.817, 1.779, 24.277], [5.317, 7.028, 24.278], [7.066, 5.882, 24.702], [5.099, 1.881, 18.964], [6.652, 0.478, 18.955], [8.433, 4.405, 18.935], [0.068, 0.631, 24.703], [1.818, 1.78, 24.275], [1.694, 0.195, 19.323], [5.447, 9.486, 18.95], [1.814, 4.658, 20.368], [7.066, 4.444, 23.177], [2.154, 2.654, 19.613], [0.068, 4.444, 23.176], [4.673, 4.742, 14.258], [7.25, 1.855, 20.327], [1.662, 8.472, 18.299], [8.743, 8.43, 20.582], [1.82, 5.558, 22.885], [1.812, 8.697, 20.38], [3.563, 8.322, 24.647], [8.816, 3.033, 22.693], [9.383, 6.254, 15.103], [3.769, 5.267, 17.377], [2.137, 7.768, 15.004], [4.874, 5.773, 18.295], [0.27, 7.857, 11.988], [3.454, 5.125, 13.067], [2.977, 1.576, 15.474], [10.256, 1.844, 19.888], [2.768, 8.053, 11.07], [0.027, 8.778, 13.204], [10.086, 9.828, 16.901], [1.749, 4.692, 12.611], [2.774, 8.765, 15.941], [8.203, 8.174, 17.056], [5.277, 4.412, 18.968], [5.765, 3.35, 16.445], [1.342, 8.807, 14.011], [7.558, 5.656, 15.146], [2.87, 3.056, 15.83], [1.091, 1.648, 19.161], [8.658, 9.577, 17.416], [9.439, 8.123, 14.018], [10.197, 4.704, 14.267], [4.471, 6.788, 19.354], [3.565, 0.987, 16.82], [6.024, 4.77, 15.334], [10.333, 10.238, 12.756]]}, "structure_after_r2SCAN": {"cell_angstrom": [10.5, 10.5, 30.0], "elements": "Si O O O O O O O O O Si Si O Si O O O O O Si O O Si Si Si O O Si O O O O O Si Si Si Si O O O Si O Si O O Si O Si O O O O O O O Si Si O O Si O Si Si O O Si O O O O O Si Hf Hf O Hf Hf O O O Hf O Hf O O O O O O O O O O O Hf Hf O O O O O O O O O O O Hf O O O Hf O Hf Hf O Hf O O Hf O Hf Hf O O Hf O O Hf O O Hf Hf O Hf O O O Hf O Hf O O Hf O P P O Ga P O O P O O O O O O O O O P P O O O O Ga O", "tags": "01001000000011111010000110011010001111010101011010101011001001100001111011121212221222222221112211222112122112121211121212221112211121211112122111111111111111111111111111", "positions_angstrom": [[1.001, 0.464, 6.291], [0.83, 9.238, 9.874], [0.733, 9.462, 5.665], [10.414, 1.648, 5.95], [3.841, 10.165, 12.523], [9.079, 9.995, 8.628], [3.467, 5.588, 7.504], [7.79, 6.24, 5.303], [2.524, 7.428, 5.678], [0.857, 7.606, 7.616], [3.625, 1.691, 6.755], [9.263, 5.832, 5.886], [8.478, 1.326, 12.335], [4.098, 9.032, 11.39], [4.244, 1.532, 14.237], [7.392, 3.816, 12.199], [1.314, 6.985, 15.684], [1.061, 4.887, 7.853], [5.901, 1.528, 12.227], [0.24, 6.236, 8.246], [2.949, 3.075, 7.242], [9.174, 3.035, 7.983], [0.988, 7.881, 6.014], [8.186, 5.008, 11.376], [3.871, 3.248, 10.685], [4.939, 6.402, 5.355], [7.831, 2.153, 5.925], [10.055, 1.248, 11.991], [7.535, 6.482, 11.669], [4.55, 7.909, 7.435], [4.859, 2.204, 9.841], [6.599, 3.22, 7.983], [0.977, 0.293, 7.897], [2.572, 4.368, 8.116], [7.284, 2.246, 11.733], [0.048, 10.445, 9.184], [0.384, 4.232, 12.752], [7.478, 8.904, 10.463], [10.41, 6.859, 5.293], [5.365, 8.151, 11.931], [3.802, 6.824, 6.47], [7.667, 2.285, 10.147], [9.294, 2.764, 6.359], [8.047, 4.781, 9.757], [5.089, 1.95, 6.087], [6.586, 7.624, 10.996], [2.79, 3.895, 9.64], [7.906, 3.385, 8.96], [3.324, 2.151, 11.803], [3.947, 0.714, 7.988], [2.017, 0.744, 15.188], [9.305, 6.053, 7.51], [10.39, 1.04, 10.4], [6.349, 5.993, 7.465], [0.26, 2.572, 12.583], [4.341, 1.21, 12.648], [7.565, 9.588, 8.959], [6.233, 4.165, 5.528], [0.618, 6.594, 9.818], [6.339, 5.727, 5.858], [6.504, 0.295, 8.733], [4.985, 0.7, 9.206], [1.241, 7.89, 10.596], [2.498, 0.951, 5.843], [7.126, 8.416, 7.94], [6.422, 2.822, 6.396], [9.533, 4.225, 5.634], [9.76, 4.865, 11.707], [5.762, 7.041, 9.726], [4.502, 4.484, 11.483], [4.521, 9.93, 10.108], [5.906, 7.376, 8.17], [8.541, 5.929, 18.334], [9.327, 2.997, 20.421], [7.705, 6.959, 19.96], [9.345, 6.805, 24.174], [5.955, 8.127, 20.392], [2.341, 8.059, 22.59], [4.146, 9.013, 20.918], [2.344, 0.084, 22.784], [4.093, 9.471, 23.073], [5.843, 8.059, 22.592], [1.232, 6.443, 17.924], [0.597, 5.655, 24.598], [4.093, 2.848, 24.545], [9.344, 5.332, 22.788], [0.594, 8.095, 24.546], [5.842, 2.808, 22.588], [7.59, 2.847, 24.544], [7.593, 8.097, 24.549], [4.095, 0.408, 24.598], [8.088, -0.013, 16.911], [10.156, 6.945, 19.166], [0.554, 9.108, 20.941], [4.094, 4.22, 23.073], [0.594, 9.47, 23.076], [10.023, 5.718, 16.943], [7.552, 4.053, 21.018], [0.594, 2.846, 24.543], [7.593, 0.408, 24.603], [2.344, 2.81, 22.588], [7.571, 9.354, 20.952], [10.996, 4.154, 20.961], [4.094, 5.657, 24.601], [3.052, 6.953, 13.8], [9.343, 8.059, 22.592], [5.846, 0.084, 22.784], [4.63, 3.005, 17.364], [4.223, 4.06, 20.951], [5.843, 5.334, 22.785], [9.059, 9.517, 18.808], [7.593, 9.47, 23.078], [1.274, 1.456, 17.61], [2.345, 6.804, 24.172], [5.986, 2.998, 20.475], [6.636, 6.098, 17.488], [2.037, 10.074, 17.066], [9.343, 0.083, 22.789], [1.858, 4.683, 18.347], [5.844, 1.555, 24.172], [2.165, 6.537, 20.043], [9.344, 1.555, 24.173], [5.843, 6.805, 24.174], [7.592, 5.658, 24.598], [5.613, 1.75, 18.773], [7.129, 0.341, 18.744], [8.948, 4.129, 18.868], [0.594, 0.407, 24.599], [2.345, 1.556, 24.172], [2.233, 0.025, 19.225], [5.978, 9.328, 18.855], [2.322, 4.5, 20.252], [7.592, 4.221, 23.073], [2.653, 2.491, 19.473], [0.595, 4.22, 23.073], [4.82, 5.004, 14.22], [7.758, 1.638, 20.172], [2.113, 8.303, 18.173], [9.258, 8.258, 20.47], [2.346, 5.334, 22.782], [2.334, 8.505, 20.265], [4.09, 8.098, 24.544], [9.343, 2.809, 22.59], [9.562, 6.329, 15.121], [4.269, 5.204, 17.3], [2.35, 7.774, 14.833], [5.382, 5.65, 18.233], [0.358, 7.893, 11.989], [3.582, 5.174, 12.98], [3.246, 1.572, 15.437], [10.8, 1.604, 19.919], [2.818, 8.055, 11.011], [0.148, 8.834, 13.195], [10.548, 9.665, 16.74], [1.896, 4.672, 12.469], [3.114, 8.712, 15.732], [8.731, 7.967, 16.807], [5.761, 4.254, 18.856], [6.088, 3.257, 16.191], [1.48, 8.862, 13.978], [7.798, 5.606, 14.996], [3.152, 3.035, 15.852], [1.586, 1.46, 19.104], [9.123, 9.377, 17.228], [9.566, 8.207, 14.026], [10.415, 4.862, 14.165], [4.974, 6.631, 19.319], [3.93, 0.932, 16.706], [6.284, 4.682, 15.071], [10.462, 10.29, 12.743]]}, "run_times": ["melt and quench of 2 cells with the learned potential PET-MAD, 64 runs (170 atoms): 2,056 to 5,456 s each on 4 vCPUs (AMD EPYC, Intel Xeon).", "r²SCAN relaxation, 127 runs (170 atoms): 117 to 1,226 s each on 16 vCPUs (AMD EPYC, Intel Xeon).", "HSE06 single point, 4 runs (170 atoms): 515 to 1,251 s each on 16 vCPUs (AMD EPYC, Intel Xeon)."]}